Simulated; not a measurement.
{"formula": "BaAlF5", "space_group": "P2_1", "property": "band gap under pressure", "method": {"name": "r²SCAN, from cells of slightly less and more volume with the shape and atoms relaxed, at 0 K", "program": "dft", "known_error": "In our tests of r²SCAN on nine mostly stiff crystals without moments, the gap's dE/d ln V was on average 1.0 eV from the measured one and its dE/dP 7 meV per GPa, though a soft crystal's error per GPa can be many times that."}, "notes": ["The remaining notes are on the crystal's structure and ground state.", "A real form can lie above another if it is made at high pressure or temperature. DFT can also misrank two forms, as r²SCAN puts rutile above anatase, and hcp Co above bcc.", "The gap of a halide in r²SCAN is typically 25 to 35% too narrow, by our tests."], "structure": {"cell": {"a": 5.257, "b": 9.672, "c": 7.383, "beta": 91.17}, "sites": [["Ba", "2a", 0.0147, 0, 0.387], ["Ba", "2a", 0.4856, 0.3459, 0.1401], ["Al", "2a", 0.017, 0.6308, 0.0758], ["Al", "2a", 0.4745, 0.2356, 0.6311], ["F", "2a", 0.0128, 0.7593, 0.9019], ["F", "2a", 0.0475, 0.5141, 0.2585], ["F", "2a", 0.2, 0.2453, 0.7953], ["F", "2a", 0.2306, 0.5331, 0.9424], ["F", "2a", 0.2496, 0.0497, 0.0307], ["F", "2a", 0.2475, 0.252, 0.448], ["F", "2a", 0.2735, 0.7369, 0.5279], ["F", "2a", 0.2949, 0.7296, 0.1749], ["F", "2a", 0.4407, 0.0555, 0.6376], ["F", "2a", 0.4882, 0.4171, 0.6588]], "relaxed_in": "r²SCAN", "starting_structure": "a measured one from the Crystallography Open Database"}, "values": {"gap_slope_with_pressure_meV_per_GPa": 115, "gap_slope_with_log_volume_eV": -6.56, "least_direct_gap_slope_with_log_volume_eV": -6.56, "hydrostatic_bulk_modulus_GPa": 57.2}, "ground_state": {"method": "r²SCAN", "program": "dft", "energy_above_hull_meV_per_atom": 9, "band_gap_eV": 8.47, "magnetic_order": "none"}, "notes_on_the_results": {"notes": ["With 2% less and more volume (steps of 0.02 in ln V), and the shape and atoms relaxed, the pressure changes by +1.20 and −1.09 GPa, which is a bulk modulus of 57.2 GPa. Each 1% of volume changes a by 0.12%, b by 0.67% and c by 0.21%, and the angles too.", "The r²SCAN gap changes by +132 meV when squeezed and by −130 meV when stretched, so dE/d ln V is −6.56 eV and dE/dP is 114.7 meV per GPa.", "The gap stays direct, so the least direct gap has nearly the same slope.", "The remaining notes are on the crystal's structure and ground state.", "The crystal lies 9 meV per atom above another structure of this formula, a measured one (COD 1000129) in space group P2_12_12_1."]}, "run_times": {"this_property": ["r²SCAN relaxation in a fixed cell, 9 runs (28 atoms, 108 k-points): from 35 s (3 steps) to 78 s (5 steps) on 16 vCPUs (AMD EPYC), summing to 7.2 min.", "r²SCAN single point with band energies, 3 runs (28 atoms, 24 k-points, bands at 34 k-points): 15 to 19 s each on 16 vCPUs (AMD EPYC), summing to 49 s.", "Together these used 2.1 vCPU-hours."]}}